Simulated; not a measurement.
{"material": "amorphous SiO₂/largely crystalline HfO₂ with an oxide layer of 50% Ga and 50% Ta", "family": "dipole layers between amorphous silica and largely crystalline hafnia", "design": {"dopant": "Ta", "codopant": "Ga", "share": 50}, "added_cations_1e14_per_cm2": {"Ga": 3.63, "Ta": 3.63}, "method": "Learned potentials made this structure. NEP89 quenched the two films, and PET-MAD relaxed them, and then, with every mass set to 25 u, melted the middle of the stack at 5000 K, held it at 3200 K for 4.5 ps, cooled it to 1400 K in 9 ps and then to 100 K, and relaxed it. r²SCAN at 500 eV (PAW, Γ point, dipole correction) then relaxed it for up to 12 steps, towards 0.12 eV/Å. Atoms tagged 0 stayed where the potentials put them, and those tagged 2 moved as one body. The undoped stacks' and crystalline oxides' values were calculated beforehand in the DFT code, with the same PAW files. A threshold shift is the vacuum step of a blank, which is the same stack with a layer of HfO₂, less this stack's.", "check_against_measurements": "This method missed its check: for six elements, differences between mean shifts were 0.32 V off, where 0.25 was allowed and predicting no change gives 0.44. That supports a large change's direction, and not its size. The other quantities are unchecked. No measured shift was compared for Ga.", "limits": "There is no silicon channel, gate metal or fixed charge, and the layer was put at the interface by hand. The potentials have no explicit long-range electrostatics. PET-MAD's energies favour large dipoles more than r²SCAN's do, so it probably exaggerates differences between layers. The slab's free faces can set its gap. The melt's height is fixed by an assumed volume for each oxide, which the added thickness mostly repeats.", "note": "This is one small glass. Its step scatters from glass to glass by 0.6 to 1.2 V, depending on the layer, so only the mean of many is a prediction. A state's shares are as the DFT code divides it among the atoms, and another division would give other shares.", "zero_of_the_shifts": "The blank only adds HfO₂ to HfO₂, which should shift nothing, yet its vacuum step lies 0.26 ± 0.05 V from that of the stack with no layer, for an unknown cause. So the zero of these shifts is unsure by about that much, and those from the blank were mostly more negative than the measured ones.", "threshold_shift_of_all_cells_V": {"mean": 0.022, "standard_error": 0.058, "cells": 127, "mean_from_the_stack_with_no_layer": 0.29}, "r2SCAN": {"vacuum_step_hafnia_less_silica_eV": -2.067, "slab_gap_eV": 3.96, "highest_filled_state_shares": {"O": 0.96, "Si": 0.01, "Hf": 0.02, "Ta": 0.01, "Ga": 0.0}, "lowest_empty_state_shares": {"O": 0.33, "Si": 0.0, "Hf": 0.06, "Ta": 0.59, "Ga": 0.01}, "threshold_shift_V": 0.29, "largest_force_left_eV_per_angstrom": 0.073, "dopants": {"Ga": {"effective_coordination_number": 4.52, "oxygen_bond_angstrom": 1.893, "share_of_its_oxygens_on_Si": 0.16, "share_of_its_oxygens_on_Hf": 0.79}, "Ta": {"effective_coordination_number": 4.88, "oxygen_bond_angstrom": 1.928, "share_of_its_oxygens_on_Si": 0.24, "share_of_its_oxygens_on_Hf": 0.59}}, "Si_O_Si_bridges": 43, "oxygens_on_one_Si": 10, "O_O_bonds": 0}, "structure_from_the_learned_potentials": {"cell_angstrom": [10.5, 10.5, 30.0], "elements": "O O Si O Si Si Si O O O O Si O O O O O O O Si O Si O Si O Si Si O O Si O Si O O O O O Si O O Si O Si Si O O Si O O O O Si Si O O O Si O Si O O O O O O O O Si O Si Si O O O O O Hf O O Hf Hf Hf O O Hf O O O O O Hf O O Hf Hf Hf Hf O O O O O Hf O Hf O O O Hf O O O O O O O Hf Hf Hf Hf Hf O Hf Hf O O O O O O Hf O O Hf O O O Hf O O Hf O O O O O O O O Ta Ta O O Ta O Ga O O O O O O Ta O O Ga Ga Ga", "tags": "101011100100100101101010100100100100001110111010000001001110011101100010112121111111211222211212121111211221211222221111112121111111211112211111111111111111111111111111", "positions_angstrom": [[3.306, 1.419, 10.238], [4.858, 1.587, 7.848], [4.891, 6.75, 9.744], [4.294, 5.002, 6.926], [9.942, 2.458, 12.043], [2.407, 1.991, 11.491], [3.374, 4.597, 14.764], [9.667, 4.363, 6.331], [8.791, 8.791, 8.474], [0.798, 1.844, 11.414], [9.619, 6.216, 7.994], [8.195, 3.984, 6.952], [4.051, 5.777, 10.744], [8.882, 0.385, 5.38], [7.023, 5.058, 6.596], [9.444, 3.508, 10.901], [2.601, 3.229, 6.115], [2.778, 0.862, 12.603], [7.185, 2.271, 10.33], [2.325, 1.642, 6.216], [1.594, 6.172, 11.564], [7.65, 1.052, 6.225], [2.811, 9.372, 14.268], [9.894, 7.629, 8.731], [5.837, 5.941, 12.934], [5.708, 5.776, 7.183], [1.197, 8.036, 6.455], [10.42, 7.812, 13.013], [0.794, 8.129, 8.052], [0.125, 5.529, 6.9], [5.711, 7.924, 10.486], [8.999, 10.402, 8.48], [2.305, 1.253, 7.819], [3.284, 5.371, 13.352], [0.942, 1.291, 5.473], [7.701, 0.554, 7.777], [5.988, 5.991, 8.771], [3.509, 1.893, 8.726], [8.754, 1.329, 12.253], [6.925, 8.482, 12.686], [2.9, 5.223, 11.784], [0.524, 9.231, 5.602], [5.879, 9.076, 11.59], [2.898, 9.732, 12.665], [10.131, 3.215, 13.448], [8.339, 3.732, 8.548], [0.778, 7.61, 11.671], [3.242, 3.494, 8.735], [4.696, 9.592, 7.292], [5.389, 7.23, 6.522], [7.774, 2.646, 6.173], [4.857, 0.524, 6.59], [4.173, 8.086, 7.199], [7.248, 4.834, 10.922], [3.883, 7.493, 8.693], [3.593, 0.827, 5.607], [8.033, 3.638, 10.128], [1.895, 8.856, 11.721], [6.975, 4.844, 12.529], [1.544, 5.079, 7.56], [6.196, 0.616, 5.692], [6.624, 10.405, 11.072], [5.33, 0.806, 14.473], [10.287, 7.596, 10.336], [0.556, 6.672, 5.834], [9.042, 0.387, 9.99], [2.72, 3.591, 11.625], [10.387, 0.167, 5.96], [2.803, 8.039, 6.339], [2.924, 4.26, 7.33], [7.851, 0.934, 10.954], [10.269, 0.291, 7.57], [5.125, 2.744, 21.224], [8.541, 1.116, 21.675], [6.169, 4.53, 22.797], [5.445, 7.908, 18.207], [1.894, 6.277, 23.774], [5.464, 0.59, 18.91], [1.926, 9.682, 18.365], [1.307, 9.871, 20.249], [9.318, 4.402, 14.8], [6.338, 2.393, 14.78], [1.124, 7.852, 16.15], [8.554, 8.027, 21.889], [9.58, 1.028, 23.551], [0.467, 7.95, 20.426], [0.643, 4.582, 20.753], [6.168, 1.03, 22.804], [8.366, 2.778, 23.898], [3.224, 8.028, 23.735], [7.057, 6.282, 22.178], [8.225, 7.83, 15.12], [3.26, 4.72, 20.063], [1.895, 9.774, 23.777], [4.164, 8.046, 21.957], [7.058, 2.779, 22.179], [1.088, 5.955, 16.813], [8.364, 6.272, 23.894], [7.928, 6.261, 20.237], [5.153, 6.255, 21.093], [2.512, 6.399, 18.336], [8.328, 7.646, 17.941], [9.581, 4.528, 23.538], [8.192, 1.354, 18.213], [6.395, 2.227, 18.64], [3.22, 1.026, 23.724], [0.143, 2.77, 22.835], [7.403, 9.471, 20.245], [7.058, 9.78, 22.182], [8.596, 4.473, 21.852], [2.243, 2.93, 18.116], [8.363, 9.774, 23.904], [0.142, 6.276, 22.838], [0.142, 9.774, 22.847], [6.167, 8.03, 22.805], [0.855, 4.523, 24.611], [4.147, 4.47, 21.898], [4.126, 1.019, 21.843], [4.086, 9.696, 18.74], [9.184, 4.596, 19.901], [1.521, 6.287, 20.096], [6.755, 3.349, 13.069], [9.58, 8.028, 23.547], [8.841, 8.217, 19.834], [3.222, 4.53, 23.723], [3.474, 8.055, 19.987], [3.114, 0.68, 20.036], [2.574, 9.634, 21.939], [7.342, 9.856, 16.686], [9.864, 9.986, 19.382], [4.43, 6.192, 19.05], [5.053, 9.778, 21.401], [0.854, 1.028, 24.62], [1.564, 2.869, 20.034], [2.681, 6.352, 21.926], [3.797, 9.583, 16.779], [0.673, 1.192, 20.71], [1.893, 2.775, 23.772], [0.853, 8.023, 24.619], [10.074, 2.864, 19.308], [1.616, 9.81, 16.386], [7.505, 3.195, 20.083], [2.849, 5.518, 15.977], [2.684, 2.804, 21.867], [7.657, 4.008, 15.755], [10.454, 5.814, 18.666], [0.215, 1.175, 16.924], [10.215, 6.091, 15.258], [6.393, 6.348, 16.002], [6.771, 7.225, 14.047], [6.878, 8.022, 16.896], [8.225, 1.539, 15.182], [0.219, 3.94, 16.327], [8.873, 0.504, 16.5], [2.478, 1.007, 15.815], [9.311, 1.213, 19.878], [10.064, 9.721, 15.594], [4.443, 9.371, 12.252], [5.622, 8.41, 15.048], [4.917, 4.1, 15.058], [5.583, 4.778, 18.283], [2.402, 3.308, 14.853], [1.582, 2.527, 16.424], [8.155, 5.594, 13.451], [5.907, 2.567, 16.808], [4.452, 9.869, 15.073], [10.103, 7.92, 14.8], [6.045, 4.602, 16.511]]}, "structure_after_r2SCAN": {"cell_angstrom": [10.5, 10.5, 30.0], "elements": "O O Si O Si Si Si O O O O Si O O O O O O O Si O Si O Si O Si Si O O Si O Si O O O O O Si O O Si O Si Si O O Si O O O O Si Si O O O Si O Si O O O O O O O O Si O Si Si O O O O O Hf O O Hf Hf Hf O O Hf O O O O O Hf O O Hf Hf Hf Hf O O O O O Hf O Hf O O O Hf O O O O O O O Hf Hf Hf Hf Hf O Hf Hf O O O O O O Hf O O Hf O O O Hf O O Hf O O O O O O O O Ta Ta O O Ta O Ga O O O O O O Ta O O Ga Ga Ga", "tags": "101011100100100101101010100100100100001110111010000001001110011101100010112121111111211222211212121111211221211222221111112121111111211112211111111111111111111111111111", "positions_angstrom": [[3.368, 1.383, 10.231], [4.858, 1.587, 7.848], [4.901, 6.75, 9.734], [4.294, 5.002, 6.926], [10.032, 2.385, 12.006], [2.476, 1.929, 11.491], [3.589, 4.445, 14.695], [9.667, 4.363, 6.331], [8.791, 8.791, 8.474], [0.876, 1.746, 11.382], [9.619, 6.216, 7.994], [8.195, 3.984, 6.952], [4.099, 5.756, 10.737], [8.882, 0.385, 5.38], [7.023, 5.058, 6.596], [9.526, 3.423, 10.862], [2.601, 3.229, 6.115], [2.858, 0.792, 12.597], [7.23, 2.245, 10.345], [2.325, 1.642, 6.216], [1.656, 6.103, 11.588], [7.65, 1.052, 6.225], [2.936, 9.322, 14.28], [9.894, 7.629, 8.731], [6.004, 5.852, 12.952], [5.708, 5.776, 7.183], [1.197, 8.036, 6.455], [10.519, 7.762, 12.994], [0.794, 8.129, 8.052], [0.125, 5.529, 6.9], [5.735, 7.921, 10.463], [8.999, 10.402, 8.48], [2.305, 1.253, 7.819], [3.448, 5.282, 13.322], [0.942, 1.291, 5.473], [7.701, 0.554, 7.777], [5.988, 5.991, 8.771], [3.509, 1.893, 8.726], [8.825, 1.285, 12.254], [7.059, 8.402, 12.623], [2.974, 5.162, 11.774], [0.524, 9.231, 5.602], [5.969, 9.028, 11.592], [2.995, 9.667, 12.665], [10.289, 3.15, 13.395], [8.339, 3.732, 8.548], [0.861, 7.554, 11.646], [3.242, 3.494, 8.735], [4.696, 9.592, 7.292], [5.389, 7.23, 6.522], [7.774, 2.646, 6.173], [4.857, 0.524, 6.59], [4.173, 8.086, 7.199], [7.366, 4.81, 10.925], [3.883, 7.493, 8.693], [3.593, 0.827, 5.607], [8.098, 3.597, 10.122], [2.006, 8.782, 11.718], [7.147, 4.767, 12.534], [1.544, 5.079, 7.56], [6.196, 0.616, 5.692], [6.671, 10.386, 11.097], [5.562, 0.684, 14.406], [10.348, 7.568, 10.33], [0.556, 6.672, 5.834], [9.078, 0.375, 9.989], [2.771, 3.533, 11.619], [10.387, 0.167, 5.96], [2.803, 8.039, 6.339], [2.924, 4.26, 7.33], [7.897, 0.911, 10.965], [10.269, 0.291, 7.57], [5.48, 2.6, 21.143], [8.9, 0.972, 21.607], [6.533, 4.387, 22.728], [5.74, 7.793, 18.172], [2.259, 6.134, 23.705], [5.78, 0.455, 18.84], [2.241, 9.576, 18.317], [1.65, 9.73, 20.202], [9.557, 4.337, 14.779], [6.576, 2.251, 14.742], [1.394, 7.752, 16.158], [8.925, 7.883, 21.818], [9.944, 0.885, 23.483], [0.807, 7.817, 20.383], [0.986, 4.427, 20.694], [6.532, 0.887, 22.736], [8.73, 2.635, 23.83], [3.588, 7.885, 23.667], [7.421, 6.14, 22.11], [8.432, 7.737, 15.086], [3.606, 4.593, 20.017], [2.259, 9.631, 23.709], [4.527, 7.909, 21.893], [7.422, 2.636, 22.111], [1.36, 5.855, 16.783], [8.728, 6.129, 23.826], [8.277, 6.111, 20.196], [5.511, 6.123, 21.03], [2.822, 6.262, 18.292], [8.61, 7.493, 17.882], [9.946, 4.386, 23.47], [8.493, 1.237, 18.158], [6.676, 2.108, 18.595], [3.584, 0.883, 23.656], [0.507, 2.627, 22.767], [7.772, 9.315, 20.181], [7.422, 9.637, 22.114], [8.96, 4.315, 21.786], [2.527, 2.862, 18.072], [8.727, 9.631, 23.836], [0.506, 6.133, 22.77], [0.506, 9.631, 22.778], [6.531, 7.887, 22.737], [1.219, 4.38, 24.543], [4.511, 4.329, 21.832], [4.482, 0.871, 21.774], [4.399, 9.554, 18.659], [9.533, 4.438, 19.835], [1.853, 6.144, 20.054], [6.947, 3.268, 13.057], [9.944, 7.885, 23.479], [9.203, 8.06, 19.758], [3.586, 4.387, 23.655], [3.791, 7.926, 19.941], [3.449, 0.56, 19.981], [2.944, 9.506, 21.881], [7.605, 9.739, 16.659], [10.203, 9.844, 19.294], [4.745, 6.073, 18.998], [5.417, 9.635, 21.338], [1.218, 0.885, 24.552], [1.908, 2.71, 19.992], [3.035, 6.21, 21.867], [4.074, 9.409, 16.719], [1.004, 1.042, 20.668], [2.258, 2.632, 23.703], [1.217, 7.88, 24.55], [10.417, 2.706, 19.248], [1.888, 9.719, 16.338], [7.844, 3.042, 20.026], [3.08, 5.336, 15.937], [3.044, 2.663, 21.81], [7.912, 3.911, 15.728], [10.755, 5.714, 18.643], [0.502, 1.074, 16.814], [10.448, 6.024, 15.252], [6.6, 6.245, 15.943], [6.964, 7.15, 13.996], [7.165, 7.895, 16.842], [8.461, 1.405, 15.137], [0.481, 3.856, 16.278], [9.125, 0.384, 16.454], [2.858, 0.928, 15.906], [9.652, 1.063, 19.801], [10.313, 9.596, 15.566], [4.554, 9.306, 12.313], [5.841, 8.323, 15.01], [5.131, 3.956, 15.009], [5.891, 4.668, 18.225], [2.616, 3.154, 14.736], [1.865, 2.433, 16.382], [8.346, 5.507, 13.432], [6.171, 2.439, 16.765], [4.66, 9.764, 15.006], [10.318, 7.83, 14.791], [6.278, 4.485, 16.439]]}, "run_times": ["melt and quench of 2 cells with the learned potential PET-MAD, 64 runs (168 atoms): 1,980 to 5,431 s each on 4 vCPUs (AMD EPYC, Intel Xeon).", "r²SCAN relaxation, 128 runs (168 atoms): 87 to 1,129 s each on 16 vCPUs (AMD EPYC, Intel Xeon).", "HSE06 single point, 4 runs (168 atoms): 411 to 964 s each on 16 vCPUs (AMD EPYC, Intel Xeon)."]}